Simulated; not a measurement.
{"formula": "Ba5Al3F19", "space_group": "I4/m", "property": "large polarons", "method": {"name": "r²SCAN, by Fröhlich's model and Feynman's solution of it, from the band masses, the Born charges and the vibrations at Γ", "program": "dft", "known_error": "In our tests on six simple semiconductors and halides, the electrons' coupling lay within 20% of the value that follows from measurements in five (listed by Devreese, arXiv:cond-mat/0004497) and was half of it in CuCl (whose measured phonon we took from memory), and holes, edges of d or f bands and compounds of Pb, Bi or Po weren't tested."}, "notes": ["Masses are in electron masses, at the polar phonons' energy from each band edge, and α is the Fröhlich coupling. The model leaves out short-range forces, which can trap a carrier whatever its α.", "Here k is in the reciprocal vectors of the cell that is given.", "The remaining notes are on the crystal's structure and ground state.", "The gap of a halide in r²SCAN is typically 25 to 35% too narrow, by our tests."], "caution": "Some of these results are doubtful; see the notes after them.", "structure": {"cell": {"a": 14.568, "c": 7.481}, "sites": [["Ba", "4d", 0, 0.5, 0.25], ["Ba", "8h", 0.0542, 0.2138, 0], ["Ba", "8h", 0.26, 0.4136, 0], ["Al", "4e", 0, 0, 0.2533], ["Al", "8h", 0.1775, 0.6579, 0], ["F", "2a", 0, 0, 0], ["F", "2b", 0, 0, 0.5], ["F", "8h", 0.0754, 0.3833, 0], ["F", "8h", 0.1232, 0.5471, 0], ["F", "8h", 0.233, 0.2339, 0], ["F", "16i", 0.0497, 0.8884, 0.2413], ["F", "16i", 0.0949, 0.6956, 0.1688], ["F", "16i", 0.114, 0.2432, 0.3338]], "relaxed_in": "r²SCAN", "starting_structure": "a calculated one from the Materials Project"}, "values": {"electron_frohlich_coupling": null, "electron_polaron_binding_meV": null, "electron_polaron_mass_m_e": null, "hole_frohlich_coupling": null, "hole_polaron_binding_meV": null, "hole_polaron_mass_m_e": null, "mean_longitudinal_polar_phonon_meV": null}, "ground_state": {"method": "r²SCAN", "program": "dft", "energy_above_hull_meV_per_atom": 13, "magnetic_order": "none"}, "notes_on_the_results": {"notes": ["A vibration at Γ is imaginary, at 44i cm⁻¹, so the crystal would distort. That vibration's kinetic energy is 70% F and 30% Ba.", "ε∞ is 2.24. What follows is for the undistorted crystal, and leaves out any vibration that stays imaginary with the long wave's own field. By the others, 1/ε∞ − 1/ε₀, as a mean over directions, is 0.345. The longitudinal polar modes that screen most lie between 22 and 86 meV. One mean stands for them only roughly. Of all this, only ε∞ counts as a value.", "Electrons, at Γ: the conductivity mass is 0.63, and α uses ⟨√m⟩² = 0.63. Summed over the polar modes, α is 5.42, and with a mean phonon of 39 meV the length √(ħ/2mω) is 12.5 Å. The polaron is bound by 227 meV, and its mass is 3.1. None of these numbers for the electrons counts as a value, since the crystal would distort.", "Holes, at the zone-boundary point k = (0.5, 0, 0.5): their bands are flat in some direction, so they have no mass, and the model doesn't apply."]}, "run_times": {"this_property": ["r²SCAN DFPT Γ-point phonons, permittivity and Born charges with their ground state (54 atoms, 3×3×3 k-mesh, further k-points of its own for the field's response): 3.6 min on 16 vCPUs (AMD EPYC).", "r²SCAN single point with band energies, 4 runs (54 atoms, 3×3×3 k-mesh): from 16 s (bands at 10 k-points) to 2.2 min (bands at 189 k-points) on 16 vCPUs (AMD EPYC), summing to 3.3 min.", "Together these used 1.8 vCPU-hours."]}}